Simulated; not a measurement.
{"formula": "Rb2TeI6", "space_group": "Fm-3m", "property": "Seebeck coefficient against doping and temperature", "of": {"carriers": "holes"}, "method": {"name": "Boltzmann equation at a constant relaxation time, on r²SCAN's bands with spin–orbit coupling and without rVV10", "program": "The DFT code and BoltzTraP2 26.3.1", "known_error": "In our only tests with gaps over 1 eV in r²SCAN, on three oxides and TiCoSb, whose gaps reach 2.2 eV, it fell short of all 14 measured coefficients, typically by a third."}, "notes": ["BoltzTraP2 interpolated the bands from 67 k-points that symmetry leaves distinct, and misses further points near the edges by about 1 meV.", "Each mass is that of one parabolic band with as many holes and the same conductivity or Seebeck coefficient. Those are of the holes alone, and count the undoped crystal's own among them.", "While one sign of carrier conducts, the coefficient depends on how the relaxation time changes with energy, and not on its length. The second set of values has scattering in proportion to the density of states, which in doped crystals missed measurements by more, nearly always falling short, and sometimes had the wrong sign.", "The highest power factor is sought among the dopings of 10¹⁷ to 10²¹ per cm³ that give the coefficient the carriers' own sign, and leave the Fermi level within 0.5 eV of the gap.", "Doping only moves the Fermi level in the static crystal's bands, which is crude at 10²¹ per cm³. Phonon drag and polarons are left out, and whether the crystal can be so doped or so heated isn't calculated.", "The remaining notes are on the crystal's structure and ground state.", "The gap of a halide in r²SCAN+rVV10 is typically 25 to 35% too narrow, by our tests.", "With spin–orbit coupling a gap in r²SCAN+rVV10 is usually too narrow, so it needn't be nearer the real one than the gap without."], "caution": "Some of these results are doubtful; see the notes after them.", "structure": {"cell": {"a": 11.579}, "sites": [["Rb", "8c", 0.25, 0.25, 0.25], ["Te", "4a", 0, 0, 0], ["I", "24e", 0.2535, 0, 0]], "relaxed_in": "r²SCAN+rVV10", "starting_structure": "a calculated one from the Materials Cloud three-dimensional crystals database, as copied in the data set Massive Atomic Diversity"}, "values": {"net_doping_per_cm3": [1e+18, 1e+19, 1e+20, 1e+21], "seebeck_coefficient_microvolt_per_K": {"300 K": [640, 442, 250, 92], "600 K": [720, 522, 325, 133], "900 K": [586, 553, 357, 159]}, "seebeck_coefficient_with_scattering_by_density_of_states_microvolt_per_K": {"300 K": [564, 367, 180, 57], "600 K": [670, 473, 278, 107], "900 K": [-80, 507, 326, 139]}, "conductivity_over_relaxation_time_1e18_per_ohm_m_s": {"300 K": [0.023, 0.23, 2.2, 17], "600 K": [0.017, 0.17, 1.6, 14], "900 K": [0.015, 0.13, 1.3, 11]}, "undoped_seebeck_coefficient_microvolt_per_K": {"600 K": -715, "900 K": -520}, "undoped_seebeck_coefficient_with_scattering_by_density_of_states_microvolt_per_K": {"600 K": -999, "900 K": -675}, "undoped_conductivity_over_relaxation_time_1e18_per_ohm_m_s": {"600 K": 0.00016, "900 K": 0.013}, "undoped_carriers_of_each_sign_per_cm3": {"600 K": 1500000000000000.0, "900 K": 1.4e+17}, "fermi_level_below_the_valence_band_top_eV": {"300 K": [-0.13, -0.07, 0.0, 0.09], "600 K": [-0.32, -0.2, -0.08, 0.07], "900 K": [-0.53, -0.35, -0.17, 0.03]}, "conductivity_mass_in_electron_masses": {"300 K": [1.2, 1.2, 1.3, 1.7], "600 K": [1.7, 1.7, 1.7, 2.0], "900 K": [2.1, 2.1, 2.2, 2.5]}, "seebeck_mass_in_electron_masses": {"300 K": [3.1, 3.1, 3.2, 3.3], "600 K": [2.9, 2.9, 2.9, 2.6], "900 K": [2.5, 2.5, 2.5, 2.2]}, "highest_power_factor_over_relaxation_time_1e10_W_per_m_K2_s": {"300 K": 18, "600 K": 28, "900 K": 30}, "doping_at_that_power_factor_per_cm3": {"300 K": 4e+20, "600 K": 5e+20, "900 K": 7e+20}, "seebeck_coefficient_at_that_power_factor_microvolt_per_K": {"300 K": 152, "600 K": 184, "900 K": 192}, "gap_of_these_bands_eV": 1.19}, "ground_state": {"method": "r²SCAN+rVV10", "program": "dft", "energy_above_hull_meV_per_atom": 11, "magnetic_order": "none"}, "notes_on_the_results": {"notes": ["The undoped crystal's own electrons and holes change the coefficient by 10 μV/K or more up to 10¹⁸ per cm³ at 900 K, and the second set's often at heavier doping and lower temperature too. Those values hang on the gap, and on giving electrons and holes the same relaxation time. r²SCAN usually makes a gap too narrow. HSE06 gives these bands a gap of 1.51 eV.", "The bands have a gap of 1.19 eV, against a gap of 1.41 eV without spin–orbit coupling.", "Within 0.3 eV of their top, the valence bands have maxima at Γ (one valley, shared by 2 bands) and at X (3 valleys). Valleys with a barrier of under 15 meV between them count as one.", "The undoped values hang on the gap, and the coefficient above all on the assumption that electrons and holes have the same relaxation time. At 600 K they hold only for a perfect crystal, since a real one's defects can outnumber so few carriers. At 600 K the coefficient can be tens of μV/K off, since the sums count no state over 18 kT from the Fermi level. At 300 K the gap is too wide for the sums to give them.", "The remaining notes are on the crystal's structure and ground state.", "The crystal lies 11 meV per atom above another structure of this formula, one built by analogy with a form of K₂TeI₆, in space group P2_1/c.", "Another structure of this formula, one from the Materials Project in space group P4/mnc, lies 9 meV per atom below the crystal."]}, "run_times": {"this_property": ["r²SCAN single point, 2 runs (9 atoms): 5 s (3×3×3 k-mesh) and 7 s (5×5×5 k-mesh) on 4 vCPUs (AMD EPYC).", "r²SCAN single point with band energies, 2 runs (9 atoms, 3×3×3 k-mesh): 6 s (bands at 16 k-points) and 8 s (bands at 22 k-points) on 4 vCPUs (AMD EPYC).", "r²SCAN+SOC single point with band energies, 3 runs (9 atoms, 3×3×3 k-mesh): from 9 s (bands at 10 k-points) to 18 s (bands at 24 k-points) on 16 vCPUs, summing to 44 s.", "BoltzTraP2, band interpolation and Boltzmann transport (9 atoms, 11 bands, 67 irreducible k-points): 5 s on 4 vCPUs (AMD EPYC).", "BoltzTraP2, band interpolation and search for valleys (9 atoms, 11 bands, 67 irreducible k-points): 2 s on 4 vCPUs (AMD EPYC).", "Together these used 14 vCPU-minutes."]}}